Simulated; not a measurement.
{"formula": "B3AsO6", "space_group": "C2/c", "property": "relaxed structure and formation energy", "method": {"name": "r²SCAN", "program": "dft", "known_error": "On oxides and halides in our tests, it missed measured formation enthalpies by 0.07 eV per atom and volumes by 1% on average. Its competing phases and elements may have used any of our builds. Put on one zero, their energies agreed within 0.13 meV per atom in nine of ten, but about one magnetic run in fifty ended in another state."}, "notes": ["A learned potential took the relaxation's first steps, and DFT finished it. No distortion of lower symmetry was looked for, except any that an order of spins or orbitals brings, so the crystal may be unstable against one.", "The hull is built from a list of measured and predicted phases of these elements, in the same method. Most of those were relaxed by a learned potential and then loosely by DFT, which in a few left the potential's cell as it was.", "A label such as B1 counts that element's sites, in the structure's order.", "The gap in r²SCAN is typically 20 to 30% too narrow, by our tests."], "structure": {"cell": {"a": 9.871, "b": 8.315, "c": 6.233, "beta": 126.96}, "sites": [["B", "4e", 0, 0.2144, 0.25], ["B", "8f", 0.2106, 0.4255, 0.5658], ["As", "4e", 0, 0.7094, 0.25], ["O", "8f", 0.0757, 0.3224, 0.49], ["O", "8f", 0.1279, 0.1217, 0.2667], ["O", "8f", 0.1763, 0.4206, 0.9664]], "relaxed_in": "r²SCAN", "before_relaxation": {"source": "a calculated one from the Open Quantum Materials Database", "space_group": "C2/c", "cell": {"a": 9.772, "b": 8.092, "c": 6.177, "beta": 125.98}, "sites": [["B", "4e", 0, 0.209, 0.25], ["B", "8f", 0.213, 0.429, 0.5727], ["As", "4e", 0, 0.7236, 0.25], ["O", "8f", 0.0809, 0.317, 0.4937], ["O", "8f", 0.1234, 0.1129, 0.2502], ["O", "8f", 0.1776, 0.4141, 0.9696]]}}, "values": {"formation_energy_eV_per_atom": -2.132, "energy_above_hull_meV_per_atom": 92, "cohesive_energy_eV_per_atom": 5.98, "band_gap_eV": 4.59, "gap_is_direct": false, "least_direct_gap_eV": 4.8, "density_g_per_cm3": 3.3, "volume_Å3_per_atom": 10.22, "magnetic_order": "none", "dimensions_of_bonding": 3, "is_polar": false, "nearest_neighbours_Å": {"B–O": 1.34, "As–O": 1.79}, "neighbours": {"B1": "4 O (2 at 1.43 and 2 at 1.50 Å)", "B2": "3 O (1 at 1.34, 1 at 1.37 and 1 at 1.41 Å)", "As": "4 O (2 at 1.79 and 2 at 2.17 Å, the nearest two 106° apart)", "O1": "2 B at 1.41 and 1.50 Å (120° apart) and 1 As at 2.17 Å", "O2": "2 B at 1.34 and 1.43 Å (143° apart)", "O3": "1 B at 1.37 Å and 1 As at 1.79 Å (B–O–As 140°)"}, "lowest_mixture_of_other_formulas": [{"formula": "B2O3", "space_group": "P3_121", "share_of_atoms": 0.75, "formation_energy_eV_per_atom": -2.544, "structure_is_from": "the Materials Project"}, {"formula": "As2O3", "space_group": "P2_1/c", "share_of_atoms": 0.25, "formation_energy_eV_per_atom": -1.265, "structure_is_from": "the Materials Project"}], "energy_above_that_mixture_meV_per_atom": 92}, "notes_on_the_results": {"notes": ["Through its 4 O, B1 shares corners with 4 B (B–O–B 120 to 143°) and 2 As. Through its 3 O, B2 shares corners with 2 B (B–O–B 120 to 143°) and 2 As. Through its 4 O, As shares corners with 6 B.", "The formation energy is relative to α-rhombohedral B, black As (not its usual form) and O₂ molecules.", "Another structure of this formula, one built by analogy in space group C2, lies 84 meV per atom below the crystal. That structure has a formation energy of −2.216 eV per atom and 10.7 Å³ per atom, and is listed with 10 atoms in its primitive cell. On its own mesh of k-points, that structure's gap is 5.2 eV in r²SCAN.", "No moments survive from a start with parallel spins.", "The band gap is indirect, from a point near k = (0.38, 0.04, −0.5) to the zone-boundary point k = (0, 1, 0). The least direct gap lies at the zone-boundary point k = (0, 1, 0). Here k is in the reciprocal axes of the conventional cell."]}, "run_times": {"relaxation_and_ground_state": ["The learned potential PET-MAD, first guess at the structure, which DFT may not use (20 atoms): 15 s on 4 vCPUs (Intel Xeon).", "r²SCAN single point (20 atoms, 45 k-points, spin-polarised): 24 s on 4 vCPUs (Intel Xeon).", "r²SCAN single point (20 atoms, 192 k-points): 9 s on 16 vCPUs (Intel Xeon).", "r²SCAN relaxation (20 atoms, 45 k-points, 8 steps): 9 s on 16 vCPUs (Intel Xeon).", "r²SCAN single point with band energies, 2 runs (20 atoms, 45 k-points): 9 s (bands at 47 k-points) and 10 s (bands at 106 k-points) on 16 vCPUs (Intel Xeon).", "r²SCAN single point with band energies (20 atoms, 45 k-points, bands at 17 k-points): 19 s on 4 vCPUs (Intel Xeon).", "Together these used 14 vCPU-minutes."]}}